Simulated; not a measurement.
{"formula": "CrIr5P", "space_group": "P4/mmm", "property": "relaxed structure and formation energy", "method": {"name": "r²SCAN", "program": "our DFT code", "known_error": "On magnetic metals in our tests, it missed measured formation enthalpies by 0.08 eV per atom and volumes by 2% on average. Its competing phases and elements may have used any of our builds. Put on one zero, their energies agreed within 0.13 meV per atom in nine of ten, but about one magnetic run in fifty ended in another state."}, "notes": ["A learned potential took the relaxation's first steps, and DFT finished it. No distortion of lower symmetry was looked for, except any that an order of spins or orbitals brings, so the crystal may be unstable against one.", "The values with spin–orbit coupling rest on a further run, with no atom moved and the spins started along c. All the others leave it out. In our tests on six compounds, our DFT code and VASP differed by 0.01 eV per atom on average in the coupling's effect on the formation energy.", "The hull is built from a list of measured and predicted phases of these elements, in the same method. Most of those were relaxed by a learned potential and then loosely by DFT, which in a few left the potential's cell as it was.", "In our tests the cohesive energies of 22 transition metals missed by 0.4 eV per atom on average, and a compound carries its elements' errors in proportion.", "The states at the Fermi level are averaged over about 0.1 eV.", "A label such as Ir1 counts that element's sites, in the structure's order.", "Our list of phases has no other structure of this formula, so none was compared.", "r²SCAN puts the magnetic metals Cr, Fe and Co too low in energy beside many of their compounds, so one that has been made can seem unstable, most of all where that element is among its competing phases. In our tests, the formation energies of CoSb, Co₂P, Zr₂Co, HfCo₂, FeGe, FeSi and Cr₃Si lay about 0.1 to 0.2 eV per atom above measured ones, but those of Pt's alloys with Cr or Fe (CrPt₃, FePt, FePt₃ and Fe₃Pt) lay about as far below.", "r²SCAN can give a metal moments that are too large, or that the real one lacks, and can choose the wrong order."], "values": {"formation_energy_eV_per_atom": -0.263, "energy_above_hull_meV_per_atom": 83, "cohesive_energy_eV_per_atom": 6.33, "band_gap_eV": 0.0, "states_at_fermi_level_per_eV_per_atom": 0.53, "unenhanced_sommerfeld_coefficient_mJ_per_K2_per_mol_of_atoms": 1.24, "density_g_per_cm3": 17.64, "volume_Å3_per_atom": 14.04, "magnetic_order": "ferromagnetic", "kind_of_order_is_decided_in_this_method": true, "net_moment_μB_per_formula_unit": 1.29, "formation_energy_with_spin_orbit_eV_per_atom": -0.25, "band_gap_with_spin_orbit_eV": 0.0, "states_at_fermi_level_with_spin_orbit_per_eV_per_atom": 0.53, "dimensions_of_bonding": 3, "is_polar": false, "nearest_neighbours_Å": {"Ir–P": 2.4, "Cr–Ir": 2.69, "Ir–Ir": 2.69}, "neighbours": {"Cr": "12 Ir (8 at 2.69 and 4 at 2.74 Å) [cuboctahedron]", "Ir1": "8 Ir at 2.69 Å and 4 Cr at 2.74 Å [cuboctahedron]", "Ir2": "2 P at 2.40 Å (108° apart), 2 Cr at 2.69 Å and 7 Ir (2 at 2.69, 4 at 2.74 and 1 at 2.83 Å)", "P": "8 Ir at 2.40 Å [PIr₈ cube]"}, "shortest_distances_of_other_pairs_Å": {"Cr–Cr": 3.87}, "lowest_mixture_of_other_formulas": [{"formula": "CrIr3", "space_group": "Pm-3m", "share_of_atoms": 0.571, "formation_energy_eV_per_atom": -0.249, "structure_is_from": "the Materials Project"}, {"formula": "Ir2P", "space_group": "Fm-3m", "share_of_atoms": 0.429, "formation_energy_eV_per_atom": -0.475, "structure_is_from": "the Materials Project"}], "energy_above_that_mixture_meV_per_atom": 83}, "structure": {"cell": {"a": 3.87, "c": 6.56}, "sites": [["Cr", "1a", 0, 0, 0], ["Ir", "1c", 0.5, 0.5, 0], ["Ir", "4i", 0, 0.5, 0.2844], ["P", "1d", 0.5, 0.5, 0.5]], "relaxed_in": "r²SCAN", "before_relaxation": {"source": "a calculated one from the Alexandria database", "space_group": "P4/mmm", "cell": {"a": 3.894, "c": 6.6}, "sites": [["Cr", "1a", 0, 0, 0], ["Ir", "1c", 0.5, 0.5, 0], ["Ir", "4i", 0, 0.5, 0.2825], ["P", "1d", 0.5, 0.5, 0.5]]}}, "notes_on_the_results": {"notes": ["The formation energy is relative to antiferromagnetic bcc Cr, fcc Ir and black P (measured enthalpies usually start from red P or else from white P, which lies higher)."]}, "run_times": {"relaxation_and_ground_state": ["The learned potential PET-OMat, first guess at the structure, which DFT may not use (7 atoms): 11 s on 4 vCPUs (Intel Xeon).", "Our DFT code, r²SCAN single point, 15 runs: from 8 s (7 atoms, 100 k-points, spin-polarised) to 21 s (7 atoms, 968 k-points, spin-polarised) on 4 vCPUs, summing to 3.4 min.", "Our DFT code, r²SCAN single point, 6 runs (spin-polarised): from 10 s (14 atoms, 250 k-points, light settings) to 33 s (28 atoms, 242 k-points) on 16 vCPUs, summing to 1.7 min.", "Our DFT code, r²SCAN relaxation, 3 runs (spin-polarised): from 8 s (7 atoms, 384 k-points, 6 steps) to 51 s (28 atoms, 242 k-points, 4 steps) on 16 vCPUs (AMD EPYC), summing to 70 s.", "Our DFT code, r²SCAN single point with band energies (7 atoms, 968 k-points, bands at 209 k-points, spin-polarised): 12 s on 16 vCPUs (AMD EPYC).", "Our DFT code, r²SCAN single point with density of states (7 atoms, 216 k-points, 1,728-point k-mesh for the density of states, spin-polarised): 10 s on 16 vCPUs (AMD EPYC).", "Our DFT code, r²SCAN+SOC single point with density of states (7 atoms, 216 k-points, 1,728-point k-mesh for the density of states): 21 s on 16 vCPUs (AMD EPYC).", "Together these used 71 vCPU-minutes."]}}